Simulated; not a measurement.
{"formula": "Ca4Y3ScSe8", "space_group": "R-3m", "property": "orbital make-up of the electronic states", "method": {"name": "r²SCAN, with Löwdin's projections of the states", "program": "our DFT code", "known_error": "In our tests on 61 crystals, our DFT code and VASP agreed within 0.05 eV on a centre and 1 point on a share nine times in ten, but another choice of orbitals often changes a share by 10 to 60% of itself, and typically moves a centre by 0.1 eV, or by 0.3 for an early metal's d and 0.7 for a metal's p."}, "notes": ["Our DFT code projects the states on free atoms' orbitals, made orthogonal by Löwdin's method, and our own script averages over energy, so counts and shares are approximate.", "A shell's centre is the mean energy of the middle 80% of its filled states, over all its element's atoms, and its marks are the means around their 10% and 90% points. Its count includes its share of the bonds, so a formally empty shell has one too.", "Energies are from the Fermi level, and states are counted down to −17 eV. A shell may have gaps between its marks, so its centre is a mean and needn't be a level. Weight in a distant band can pull a mark far out, and the centre too.", "Densities of states are of both spins, and are converged to about 5%, except beside narrow peaks and in dips. Those at the Fermi level are averaged over about 0.1 eV, so beside a steep edge they take in its tail.", "The rest of the states lies in shells that aren't named, such as most elements' outer s, or in no orbital, as between the atoms. Most metals' empty p shells aren't projected on, so their neighbours' counts and shares take in part of that weight.", "The empty d shell of Ca is projected on for the shares, and not for the counts.", "The d shells of Ca, Y and Sc are wide enough to take in part of the neighbours' states, so their weight in the filled states and at the Fermi level can be too high.", "These states are calculated without spin–orbit coupling, which would split Se 4p."], "values": {"filled_shells": {"Y 4d": {"electrons_per_atom": 2.1, "centre_eV": null, "lower_mark_eV": null, "upper_mark_eV": -0.2}, "Sc 3d": {"electrons_per_atom": 1.9, "centre_eV": -2.85, "lower_mark_eV": null, "upper_mark_eV": -0.1}, "Se 4p": {"electrons_per_atom": 5.0, "centre_eV": -4.83, "lower_mark_eV": -6.0, "upper_mark_eV": -3.9}}, "states_at_the_fermi_level_per_eV_per_atom": 0.43, "mean_states_per_eV_per_atom_in_ranges_from_the_fermi_level": {"−1.5 to 0 eV": 0.17, "−0.3 to 0 eV": 0.37, "0 to 0.3 eV": 0.4, "0 to 1.5 eV": 0.63}, "shares_at_the_fermi_level_percent": {"Y 4d": 43, "Sc 3d": 26, "Ca 3d": 17, "Se 4p": 7, "the rest": 7}, "states_at_the_fermi_level_per_eV_per_atom_of_its_element": {"Ca 3d": 0.29, "Y 4d": 0.99, "Sc 3d": 1.76, "Se 4p": 0.063}}, "structure": {"cell": {"a": 8.147, "c": 20.302}, "sites": [["Ca", "3a", 0, 0, 0], ["Ca", "9e", 0.5, 0, 0], ["Y", "9d", 0.5, 0, 0.5], ["Sc", "3b", 0, 0, 0.5], ["Se", "6c", 0, 0, 0.249], ["Se", "18h", 0.1634, 0.8366, 0.5805]], "relaxed_in": "r²SCAN", "starting_structure": "a calculated one from the Alexandria database"}, "ground_state": {"method": "r²SCAN", "program": "our DFT code", "energy_above_hull_meV_per_atom": 30, "magnetic_order": "none"}, "notes_on_the_results": {"notes": ["Part of Y 4d lies far down, among the s bands, which pull its lower mark down to −11.5 eV, and can pull its centre too, which comes out at −4.08 eV, so neither is given as a value.", "Part of Sc 3d lies far down, among the s bands, which pull its lower mark down to −8.1 eV, so that isn't given as a value.", "Within 1.5 eV of the Fermi level the density of states, per eV and atom and averaged over about 0.1 eV, is highest (1.13) at +1.45 eV. Unaveraged, it is under 0.002, as in a gap or a very light band, from about −3.06 to −1.26 eV."]}, "run_times": {"this_property": ["Our DFT code, r²SCAN single point with density of states, 2 runs (16 atoms, 6×6×6 k-mesh, 10×10×10 k-mesh for the density of states): 81 to 84 s each on 16 vCPUs (Intel Xeon).", "Of these, the runs added for the analysis of the shells (methods run: r²SCAN) used 22 vCPU-minutes.", "Of these, the runs added for the analysis of the Fermi level (methods run: r²SCAN) used 22 vCPU-minutes.", "A calculation may also rest on runs that weren't added for it."]}}